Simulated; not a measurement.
{"formula": "TmAs", "space_group": "Fm-3m", "property": "surface energy and work function", "of": {"face": "(1 1 0)", "termination": "half a plane of TmAs, with TmAs at 2.02 Å beneath it as cut"}, "method": {"name": "r²SCAN on a slab", "program": "our DFT code", "known_error": "In our r²SCAN tests, work functions were 0.2 eV too low on average and up to 0.7 (37 faces of 16 crystals), and five elements' mean surface energies within 21% of measurement; compounds' are untested."}, "notes": ["The surface stress is rough: in our test on one face of a metal, it went from 0.8 to 1.9 N/m with the mesh and the thickness.", "The cut leaves half of one plane on each side, and a face that ends in a whole plane can have very different values.", "The cut breaks 17.3 Tm–As (2.86 Å) bonds per nm², for the two new faces together.", "The slab is bare and stoichiometric. A learned potential (PET-OMat) chose its cut and starting positions, from which r²SCAN relaxed it. A reconstruction may have been missed, and no other thickness was tried.", "The remaining notes are on the crystal's structure and ground state.", "Tm is calculated as trivalent, with its 4f electrons held in the core, so their moment and levels are left out. Its PAW file is pslibrary's, regenerated with an added f projector that was set by agreement with VASP."], "structure": {"cell": {"a": 5.719}, "sites": [["Tm", "4a", 0, 0, 0], ["As", "4b", 0.5, 0.5, 0.5]], "relaxed_in": "r²SCAN", "starting_structure": "a measured one from the Crystallography Open Database", "slab": {"atoms": 32, "thickness_A": 16.2, "surface_cell": {"a": 5.72, "b": 8.09, "gamma": 90.0}}}, "values": {"surface_energy_J_per_m2": 1.22, "work_function_eV": 4.12, "tensile_surface_stress_averaged_over_directions_N_per_m": 0.7, "outer_atoms_move_out_from_slab_middle_A": {"Tm": -0.26, "As": 0.01}}, "ground_state": {"method": "r²SCAN", "program": "our DFT code", "energy_above_hull_meV_per_atom": 0, "magnetic_order_without_4f_moments": "none"}, "notes_on_the_results": {"notes": ["Another cut of this face gives 1.54 J/m²."]}, "run_times": {"this_property": ["The learned potential PET-OMat, first guess at the structure, which DFT may not use (2 atoms): 8 s on 4 vCPUs (AMD EPYC).", "The learned potential PET-OMat, screening and relaxations of candidate slabs, 3 runs (at most 112 atoms): from 19 s (1 face) to 34 s (7 faces) on 16 vCPUs, summing to 76 s.", "Our DFT code, r²SCAN relaxation in a fixed cell, 4 runs (cell with vacuum): from 12 s (10 atoms, 81 k-points, 4 steps) to 2.8 min (20 atoms, 54 k-points, 5 steps) on 16 vCPUs (Intel Xeon), summing to 5.3 min.", "Our DFT code, r²SCAN single point, 5 runs: from 36 s (2 atoms, 4,508 k-points) to 2.6 min (4 atoms, 2,310 k-points) on 4 vCPUs (Intel Xeon), summing to 8.0 min.", "Our DFT code, r²SCAN single point, 3 runs (cell with vacuum): from 20 s (16 atoms, 140 k-points) to 4.2 min (20 atoms, 112 k-points) on 16 vCPUs (Intel Xeon), summing to 5.3 min.", "Together these used 3.7 vCPU-hours.", "These runs were for 4 cuts of its faces together."]}}